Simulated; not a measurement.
{"compound": "Al(C8H19N2)Cl2", "formula": "C8H19AlCl2N2", "g_per_mol": 241.1, "ligands_with_charges_guessed_from_their_bond_lengths": {"C8H19N2": "CN(C)CC[N-]C(C)(C)C, bound by 2 N", "Cl": "[Cl-], bound by 1 Cl"}, "crystal": "The start is a measured structure (at 100 K, Blakeney et al., 2018, doi:10.1039/c8dt02508h; COD 7047036). As it's used here, it's in P2_1 and is made of molecules, with 2 C8H19AlCl2N2 in a primitive cell.", "method": "Plane-wave PAW DFT in VASP 6.6.1, at 520 eV, without spin–orbit coupling. rev-vdW-DF2 relaxed the crystal, with its cell and in its starting symmetry unless a mode at Γ proved clearly unstable, and the free molecule. r²SCAN-D4, r²SCAN+rVV10 and, in all but the dearest crystals, PBE0-D4 are single points on those structures. The compound is taken to stay this crystal and to evaporate whole: melting, other crystal forms, the loss of a ligand and decomposition weren't calculated, so a value doesn't show that it can be sublimed. Each molecule is in a cube that keeps it over 9 Å from its images, with a dipole correction. The crystal's k-mesh is 2×2×2 for its energies, in a primitive cell of 7.1×9.1×10.0 Å. PBE0's exact exchange is cut off at 7 Å in both phases. No larger or smaller molecule was tried in the vapour. Its vibrations weren't calculated, so it has no vapour pressure, and the crystal's stability is untested.", "known_errors": ["In a check against measurements, rev-vdW-DF2 met our marks for enthalpies and temperatures, but missed our mark for changes between like compounds. They're mostly halides, carbonyls, cyclopentadienyls and β-diketonates, with no amide or alkoxide. Some vibrations, single points and gases' shapes were redone after its first scores.", "On 69 measured crystals the enthalpy's mean error was 13% in rev-vdW-DF2, 13% in r²SCAN-D4, 19% in r²SCAN+rVV10 and 11% in PBE0-D4, with biases of +8%, +3%, +17% and +3%. Part of that is the measurements', as two of one compound differ by 13% on average, in the 39 that have several. In rev-vdW-DF2 the change between 92 like pairs was off by 14 kJ/mol (81% of its mean size), with the right sign in 40 of the 53 changes of 10 kJ/mol or more.", "On 29, the kelvins at which a measured pressure is reached were off by 8%, 12%, 8% and 12%, in that order of methods, and the pressures by a mean 1.0, 1.6, 1.0 and 1.7 powers of ten. For the 16 metal-organics, hypothetical packings included, log10 of the calculated pressure over the measured one averaged +1.2, +1.9, +0.1 and +2.4, and 9 M(acac)3's entropies of sublimation were 12 to 20% too high, which r²SCAN+rVV10's high enthalpies offset.", "Hypothetical packings were off by 24% in 25 enthalpies and 15% in 6 temperatures, in rev-vdW-DF2. The worst temperature, ZrBr4's, was off by -44%.", "A second DFT program, our DFT code, repeated 44 early crystals' static energies on the same structures. It differed by a mean 1.5% in r²SCAN+rVV10, but was always lower in rev-vdW-DF2: by 4 to 7% for compounds with carbon, and by up to 18% for halides.", "In small crystals, 680 eV (six tested) or finer grids (five) moved the static energies by 0.6% at most. Another 3 Å on the least vacuum and the mesh's least repeat (eleven) moved them by up to 0.3%, or 2% in SbI3. A larger cell for the vibrations moved six crystals' entropies by up to 1.6%, and their lowest optical modes by up to 7%, but in 39 whose first cell had forces of over 0.04 eV/Å it moved the entropy by up to 6%, and in 17 of those a low mode by 10 to 58%. ", "For a random 30 early molecules of over 35 atoms, a longer search of the gas's shapes, from another seed, gained at most 0.6 kJ/mol (0.3% of the static energy). "], "spin": {"net_unpaired_electrons": "0", "about": "No other spin of the crystal's own molecule was calculated."}, "sublimation": [{"change": "Al(C8H19N2)Cl2, crystal → Al(C8H19N2)Cl2, gas", "static_energy_kJ_per_mol": {"rev-vdW-DF2": 114.0, "r²SCAN-D4": 102.5, "r²SCAN+rVV10": 115.0, "PBE0-D4": 101.9, "range": "13.1 kJ/mol, 12% of their mean size"}, "enthalpy_at_298_K_kJ_per_mol_guessed_as_2RT_less": {"rev-vdW-DF2": 109.0, "r²SCAN-D4": 97.6, "r²SCAN+rVV10": 110.0, "PBE0-D4": 96.9, "range": "13.1 kJ/mol, 13% of their mean size"}}], "parts_of_the_first_static_energy_kJ_per_mol": {"parting_the_rigid_molecules_in_rev-vdW-DF2": 120.2, "their_relaxing_in_the_gas_in_rev-vdW-DF2": -6.2, "the_D4_term_of_r²SCAN-D4": 53.8, "the_D4_term_of_PBE0-D4": 88.9}, "in_rev-vdW-DF2": {"mean_bonds_Å": {"measured": {"Al–Cl": 2.142, "Al–N": 1.879}, "relaxed_crystal": {"Al–Cl": 2.165, "Al–N": 1.898}, "gas": {"Al–Cl": 2.144, "Al–N": 1.917}}, "crystal": {"density_g_per_cm3": 1.299, "short_contacts_between_molecules_Å": {"Cl···H": 2.73, "H···H": 2.22, "C···H": 2.82}, "space_group": "P2_1", "hall_symbol": "P 2yb", "cell_Å_and_degrees": [7.12, 9.136, 9.966, 90.0, 107.993, 90.0], "fractional_sites": "Cl 0.2128 0.2114 0.2585; Cl 0.1906 0.4472 0.9816; Al 0.0898 0.4172 0.1639; N 0.0788 0.5718 0.2746; N 0.7971 0.4043 0.0933; C 0.2140 0.7869 0.4265; C 0.4336 0.5984 0.3732; C 0.2340 0.5356 0.5331; C 0.8759 0.6135 0.2610; C 0.2355 0.6227 0.4005; C 0.7084 0.3633 0.9425; C 0.7250 0.3019 0.1832; C 0.7443 0.5596 0.1176; H 0.2000 0.8510 0.3302; H 0.3452 0.8259 0.5099; H 0.0831 0.8094 0.4600; H 0.4505 0.4827 0.3463; H 0.4445 0.6676 0.2854; H 0.5581 0.6248 0.4675; H 0.0932 0.5504 0.5561; H 0.3544 0.5720 0.6265; H 0.2544 0.4178 0.5174; H 0.8566 0.7338 0.2620; H 0.8238 0.5692 0.3473; H 0.7540 0.4431 0.8762; H 0.5459 0.3629 0.9151; H 0.7612 0.2539 0.9253; H 0.7677 0.1898 0.1658; H 0.5630 0.3099 0.1554; H 0.7927 0.3303 0.2948; H 0.5857 0.5650 0.1075; H 0.7719 0.6264 0.0335"}, "gas": {"Al(C8H19N2)Cl2": {"search": "The learned potential OrbMol-v2 relaxed 16 shaken starts, with any groups turned, and no other isomer tried. DFT relaxed the shape that it has in the crystal's start, and the potential's lowest. They ended within 0.3 kJ/mol.", "ligand_atoms_at_bonding_distance": "Al has 2 Cl and 2 N", "dipole_D": 5.81, "structure_Å": "Cl -1.034 -1.538 -1.785; Cl 1.648 0.747 -1.834; Al 0.033 -0.055 -0.668; N 0.235 -0.156 1.130; N -1.266 1.471 -0.395; C 2.199 -0.561 2.596; C 1.421 -2.260 0.941; C 0.039 -1.802 2.975; C -0.376 0.943 1.854; C 0.958 -1.170 1.914; C -1.317 2.482 -1.478; C -2.635 0.953 -0.137; C -0.686 2.060 0.856; H 2.864 -0.114 1.840; H 2.761 -1.333 3.145; H 1.926 0.220 3.323; H 0.561 -2.750 0.459; H 2.071 -1.832 0.157; H 2.005 -3.031 1.466; H -0.293 -1.059 3.717; H 0.565 -2.601 3.521; H -0.852 -2.237 2.495; H 0.295 1.376 2.622; H -1.304 0.650 2.394; H -0.305 2.857 -1.673; H -1.980 3.314 -1.188; H -1.702 2.010 -2.392; H -3.031 0.511 -1.059; H -3.288 1.777 0.197; H -2.598 0.174 0.635; H -1.382 2.812 1.269; H 0.250 2.561 0.560"}}}, "run_times": ["r²SCAN single point on a molecule, to choose its spin, in VASP (32 atoms): 49 s on 16 vCPUs (Intel Xeon).", "rev-vdW-DF2 relaxation of a crystal and its cell in VASP (64 atoms): 165 s on 16 vCPUs (AMD EPYC).", "single points on a crystal, up to r²SCAN+rVV10, in VASP (64 atoms): 149 s on 16 vCPUs (AMD EPYC).", "single points on a crystal, up to PBE0, in VASP (64 atoms): 395 s on 16 vCPUs (AMD EPYC).", "rev-vdW-DF2 single point on a molecule in its crystal's shape, in VASP (32 atoms): 85 s on 16 vCPUs (AMD EPYC).", "a search of a molecule's shapes, with the learned potential OrbMol-v2 (32 atoms): 38 s on 8 vCPUs (AMD EPYC).", "rev-vdW-DF2 relaxation of a molecule in VASP, 2 runs (32 atoms): 228 to 609 s each on 16 vCPUs (AMD EPYC).", "single points on a molecule, up to r²SCAN+rVV10, in VASP (32 atoms): 246 s on 16 vCPUs (AMD EPYC).", "single points on a molecule, up to PBE0, in VASP (32 atoms): 239 s on 16 vCPUs (AMD EPYC)."]}